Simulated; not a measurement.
{"defect": "Ga in place of As (an antisite)", "place": "3.7 Å into the In₀.₅Ga₀.₅As from interface 1, the (001) interface of In₀.₅Ga₀.₅As under In₀.₅Al₀.₅As", "stack": "In₀.₅Al₀.₅As on In₀.₅Ga₀.₅As(001)", "series": ["Ga on the As site of In₀.₅Ga₀.₅As in a stack of In₀.₅Al₀.₅As on In₀.₅Ga₀.₅As(001), by its depth at interface 1, the (001) interface of In₀.₅Ga₀.₅As under In₀.₅Al₀.₅As"], "model": "The clean cell has 192 atoms and is 11.8 × 11.8 Å in the plane. It repeats 19 Å of In₀.₅Ga₀.₅As and 16 Å of In₀.₅Al₀.₅As, with no vacuum. The cell is a coherent (001) superlattice of 19 Å of In₀.₅Ga₀.₅As and 16 Å of In₀.₅Al₀.₅As, with InP's r²SCAN lattice constant in the plane (a = 5.907 Å). The In₀.₅Ga₀.₅As is stretched by 0.3%. The In₀.₅Al₀.₅As is stretched by 0.3%. An alloy is ordered, so that each site's four neighbours have their sublattice's mean composition, and its band edges differ somewhat from a random one's. It was built from the ideal lattices, and r²SCAN relaxed its atoms and its period.", "method": "Plane-wave PAW DFT in our DFT code, with waves that fade out about a cutoff of 510 eV and end at 561, the one k-point (¼, ¼, ¼) and 0.01 eV of Gaussian smearing. The meta-GGA r²SCAN and the screened hybrid HSE06 each relaxed all the atoms, at a fixed lattice. The learned potential PET-MAD, which knows no charge, relaxed 46 starts near this site and proposed 10 forms. Rough neutral single points, and then the relaxed states' orbitals, suggested which charges could be stable with the Fermi level between about -0.2 and 1.2 eV on HSE06's scale below. No charge past ±4 was tried, nor past ±2 in a cell that differs from the clean one only by an O atom or an added H. r²SCAN relaxed the likeliest forms, and some that were built by rule, with the charge +4, +3, +2, +1, 0, −1 or −2. In each charge that it held, it also relaxed any new form among the lowest two that another learned potential found from those forms and 32 or more distortions. That search had two rounds, whose starts and forms are counted together, repeats included. The second had more and other distortions, and handed up to twice as many forms to r²SCAN. HSE06 relaxed the lowest of them and further starts, with the charge +2, +1, 0, −1 or −2. Each charge's lowest state was then solved again, in every functional, with a free spin and a search for lower electronic states. A charge counts only if it stays at the defect. Its periodic images are removed by this study's own solution of Komsa and Pasquarello's model, with a Gaussian charge and a fitted dipole between layers of calculated permittivity, lined up at the far atoms. As a check, HSE06 relaxed each state again in a cell of twice the area, without that search. A layer's band edges are calculated apart, in the same functional on a k-mesh, and lined up by the potential at its inner atoms. They are the bulk material's, and lack a thin layer's confinement, though a monolayer's are those of the lone sheet. A crystal's have r²SCAN's shift from spin–orbit coupling, which nothing else has, and a glass's lie in the tails of its bands. No energy has vibrations or temperature.", "known_errors": "Against 10 measured levels of dangling bonds at Si and SiC under SiO₂, HSE06 was 0.58 eV off on average (28% of the gap). That failed our check, as it did no better between like cases than predicting no change. On Si its +1/0 levels were on average 0.31 eV too low (28%), and its 0/−1 levels 0.13 eV too high (12%). On SiC those of a C adatom over a second-layer C, which may not be the measured centre, were 2.01 eV too high (62%). Against 46 measured levels of main-group defects in bulk crystals, placed in the middle of such stacks' channels, HSE06 gave a value for 43, and was 0.13 eV off on average (7% of the gap). That missed our marks, but beat predicting no change between like cases. Against 24 measured levels of transition metals placed likewise, HSE06 was 0.18 eV off on average (13% of the gap). That passed our check. Against 7 measured valence offsets of heterojunctions, HSE06 was 0.12 eV off on average (23% of their size). That missed our marks, but beat predicting no change between like cases. HSE06's isotropic hyperfine couplings were a median of 22% from 9 measured ones. That missed our marks, but beat predicting no change between like cases. This stack's HSE06 barrier for holes from In₀.₅Ga₀.₅As into In₀.₅Al₀.₅As, as a mean over its interfaces, is 0.00 eV (1%) over the median of 2 laboratories' measurements. A 4×4 k-mesh moved r²SCAN's formation energies of seven defects by up to 0.03 eV (about 1%) in a stack on Si that is 12 Å wide, and a Si vacancy's by 0.18 eV (about 5%) in one of 11 Å. The search for forms had one round unless the method says two, and it can miss a lower one, above all in a glass. After one round, a harder search put some charge over 0.1 eV lower in r²SCAN in 18 of 70 random defects, by 0.55 eV on average (19% of those formation energies) and up to 1.3. After two, a third round did so in 8 of 50 others, by 0.47 eV on average (23% of those formation energies) and up to 1.0. A state with fewer than two unpaired electrons had our DFT code's light search for lower electronic states, and its standard one lowered none of 180 such states. In 139 defects, VASP's r²SCAN levels on the same structures differed by 0.02 eV on average (0.8% of the first layer's HSE06 gap).", "notes": ["At a level outside the gap of In₀.₅Ga₀.₅As, one of the two charges would in time give its carrier to those bands. It stays at the defect here, since this thin cell's gap is wider or its own atoms hold it."], "conventions": "Edges, levels and orbitals count from each functional's own valence edge of In₀.₅Ga₀.₅As, where that layer comes nearest to the defect. A formation energy has the Fermi level there, and exchanges atoms with α-Ga and grey As. A solid element has its r²SCAN structure, with rVV10 for As, a dense k-mesh, and no spin unless it's Cr, Mn, Fe, Co or Ni. A hybrid's energy for a metal is a doubtful zero, as the program often warned there of an unstable state, and its search lowered Co and Ni by 0.1 to 0.3 eV an atom. Atoms keep their numbers in the clean stack. The near atoms' places count from the defect's centre, with z across the layers. Each is at its periodic image nearest that, so a bond may cross the cell's edge. An IAO charge is an atom's charge in our DFT code's intrinsic atomic orbitals. A distortion includes any shift of whole layers against each other, which so small a cell can exaggerate.", "the_site_in_the_clean_stack_in_HSE06": {"atoms": [{"atom": "As86", "bonds_angstrom": ["Ga 2.487", "Ga 2.488", "In 2.619", "In 2.621"], "bond_angles_degrees": [105.3, 108.6, 109.7, 109.7, 109.7, 113.5], "iao_charge": -0.17}]}, "band_edges_eV": {"HSE06": {"In₀.₅Ga₀.₅As": {"valence": 0.0, "conduction": 0.51}, "In₀.₅Al₀.₅As": {"valence": -0.22, "conduction": 1.11}}, "HISS": {"In₀.₅Ga₀.₅As": {"valence": 0.0, "conduction": 0.83}, "In₀.₅Al₀.₅As": {"valence": -0.24, "conduction": 1.46}}, "TASK": {"In₀.₅Ga₀.₅As": {"valence": 0.0, "conduction": 0.82}, "In₀.₅Al₀.₅As": {"valence": -0.26, "conduction": 1.62}}, "r²SCAN": {"In₀.₅Ga₀.₅As": {"valence": 0.0, "conduction": 0.19}, "In₀.₅Al₀.₅As": {"valence": -0.22, "conduction": 0.85}}, "G₀W₀ from HSE06, in the bulk crystal, on HSE06's scale, with no like correction to the defect's levels": {"known_error": "G₀W₀'s edges aren't shown to be better than the hybrids'. It has no vertex terms or vibrations, its gap of Si is 1.41 eV, or 26% over the 1.12 measured at room temperature, and a start from r²SCAN made seven crystals' gaps 6 to 15% narrower.", "In₀.₅Ga₀.₅As": {"valence": -0.54, "conduction": 0.13}, "In₀.₅Al₀.₅As": {"valence": -0.81, "conduction": 0.78}}}, "lowest held charges as the Fermi level rises through the gap of In₀.₅Ga₀.₅As": {"HSE06": ["0", "−1"], "HISS": ["+1", "0", "−1"], "TASK": ["0", "−1", "−2"], "r²SCAN": ["0"]}, "charge_transition_levels": [{"charges": "+2/+1", "eV": {"HSE06": -0.28, "HISS": -0.25, "TASK": -0.47}, "against In₀.₅Ga₀.₅As": {"under the valence edge": ["HSE06", "HISS", "TASK"]}, "in_HSE06": {"both_charges_can_be_the_lowest": true, "from the edges of In₀.₅Ga₀.₅As, eV": {"over_valence": -0.28, "under_conduction": 0.8}, "from the edges of In₀.₅Al₀.₅As, eV": {"over_valence": -0.06, "under_conduction": 1.4}, "at the fixed atoms of charge +2": {"vertical_level_eV": -0.06, "relaxation_energy_eV": 0.22}, "eV in a cell of twice the area": -0.26}}, {"charges": "+1/0", "eV": {"HSE06": -0.07, "HISS": 0.04, "TASK": -0.21, "r²SCAN": -0.2}, "against In₀.₅Ga₀.₅As": {"under the valence edge": ["HSE06", "TASK", "r²SCAN"], "in the gap": ["HISS"]}, "in_HSE06": {"both_charges_can_be_the_lowest": true, "note": "The two charges differ in their bonds, so the distortion and any relaxation energy include that rebonding, which may have a barrier.", "from the edges of In₀.₅Ga₀.₅As, eV": {"over_valence": -0.07, "under_conduction": 0.58}, "from the edges of In₀.₅Al₀.₅As, eV": {"over_valence": 0.15, "under_conduction": 1.18}, "at the fixed atoms of charge +1": {"vertical_level_eV": 0.17, "relaxation_energy_eV": 0.24}, "eV in a cell of twice the area": -0.14}}, {"charges": "0/−1", "eV": {"HSE06": 0.47, "HISS": 0.56, "TASK": 0.35, "r²SCAN": 0.24}, "against In₀.₅Ga₀.₅As": {"in the gap": ["HSE06", "HISS", "TASK"], "over the conduction edge": ["r²SCAN"]}, "in_HSE06": {"both_charges_can_be_the_lowest": true, "mass_weighted_distortion_angstrom_root_u": 5.6, "from the edges of In₀.₅Ga₀.₅As, eV": {"over_valence": 0.47, "under_conduction": 0.05}, "from the edges of In₀.₅Al₀.₅As, eV": {"over_valence": 0.69, "under_conduction": 0.64}, "at the fixed atoms of charge 0": {"vertical_level_eV": 0.74, "relaxation_energy_eV": 0.27}, "at the fixed atoms of charge −1": {"vertical_level_eV": 0.24, "relaxation_energy_eV": 0.23}, "eV in a cell of twice the area": 0.47}}, {"charges": "−1/−2", "eV": {"HSE06": 0.78, "HISS": 0.95, "TASK": 0.77, "r²SCAN": 0.59}, "against In₀.₅Ga₀.₅As": {"over the conduction edge": ["HSE06", "HISS", "r²SCAN"], "in the gap": ["TASK"]}, "in_HSE06": {"both_charges_can_be_the_lowest": true, "mass_weighted_distortion_angstrom_root_u": 4.2, "from the edges of In₀.₅Ga₀.₅As, eV": {"over_valence": 0.78, "under_conduction": -0.27}, "from the edges of In₀.₅Al₀.₅As, eV": {"over_valence": 1.01, "under_conduction": 0.33}, "at the fixed atoms of charge −1": {"vertical_level_eV": 1.01, "relaxation_energy_eV": 0.23}, "at the fixed atoms of charge −2": {"vertical_level_eV": 0.56, "relaxation_energy_eV": 0.22}, "eV in a cell of twice the area": 0.77}}], "U = E(q+1) + E(q−1) − 2E(q), in eV, by q": {"+1": {"HSE06": 0.22, "HISS": 0.28, "TASK": 0.26}, "0": {"HSE06": 0.54, "HISS": 0.52, "TASK": 0.55, "r²SCAN": 0.43}, "−1": {"HSE06": 0.32, "HISS": 0.38, "TASK": 0.42, "r²SCAN": 0.35}}, "charge_states": [{"charge": "+2", "formation_energy_eV": {"HSE06": 2.56, "HISS": 2.63}, "in_HSE06": {"net_spin_moment_mu_B": 0, "atoms": [{"atom": "Ga193", "bonds_angstrom": {"Ga78": 2.449, "Ga93": 2.566, "In75": 3.025}, "bond_angles_degrees": [102.7, 111.0, 133.7], "iao_charge": 0.06}], "new_bonds_angstrom": {"In75–Ga193": 3.03, "Ga78–Ga193": 2.45, "Ga93–Ga193": 2.57}, "largest_move_of_a_host_atom_angstrom": {"within 5 Å": 0.32, "beyond": 0.12}, "localised_orbitals": [{"eV": -0.05, "spin": "both", "filling": 0.0, "share_on_the_near_atoms": 0.67, "largest_shares": {"Ga193": 0.22, "In75": 0.12, "Ga93": 0.06, "As98": 0.05}}, {"eV": 0.42, "spin": "both", "filling": 0.0, "share_on_the_near_atoms": 0.72, "largest_shares": {"Ga193": 0.26, "In92": 0.18, "As102": 0.07, "In75": 0.05}}], "included_correction_for_periodic_images_eV": 0.11, "near_atoms_angstrom": {"Ga193": [-0.04, 0.01, -0.06], "Ga78": [-1.07, -1.63, -1.56], "Ga93": [-0.97, 1.69, 1.64], "In75": [2.08, 1.61, -1.5], "In92": [2.15, -1.6, 1.67], "As98": [-2.35, 0.04, 2.91], "As81": [-2.4, 2.94, 0.01], "As66": [-2.45, -0.06, -2.95], "As82": [-2.45, -2.99, -0.02], "As69": [0.26, 2.85, -2.88], "As102": [0.28, -2.91, 2.89], "As70": [0.3, -3.06, -3.0], "As101": [0.38, 3.08, 3.07], "In90": [-3.97, -1.47, 1.48], "In73": [-3.99, 1.44, -1.46], "As68": [3.47, -0.07, -2.92], "As83": [3.55, 3.01, 0.08]}}, "change of HSE06's formation energy in a cell of twice the area, eV": 0.07}, {"charge": "+1", "formation_energy_eV": {"HSE06": 2.28, "HISS": 2.39, "r²SCAN": 2.28}, "in_HSE06": {"net_spin_moment_mu_B": 1, "atoms": [{"atom": "Ga193", "bonds_angstrom": {"Ga78": 2.434, "Ga93": 2.526, "In75": 2.735}, "bond_angles_degrees": [107.6, 114.0, 127.5], "iao_charge": -0.07}], "new_bonds_angstrom": {"In75–Ga193": 2.74, "Ga78–Ga193": 2.43, "Ga93–Ga193": 2.53}, "largest_move_of_a_host_atom_angstrom": {"within 5 Å": 0.28, "beyond": 0.09}, "hirshfeld_spins": {"Ga193": 0.22, "In75": 0.15, "Ga93": 0.1, "As98": 0.06}, "hyperfine_couplings_MHz": [{"atom": "In75", "isotope": "In-115", "isotropic": 410.2, "principal_values": [337.6, 341.8, 551.2]}, {"atom": "Ga93", "isotope": "Ga-69", "isotropic": 140.6, "principal_values": [105.6, 108.8, 207.4]}, {"atom": "Ga193", "isotope": "Ga-69", "isotropic": -45.5, "principal_values": [-133.3, -111.7, 108.4]}, {"atom": "As98", "isotope": "As-75", "isotropic": 67.5, "principal_values": [43.9, 45.9, 112.6]}], "localised_orbitals": [{"eV": 0.15, "spin": "down", "filling": 0.0, "share_on_the_near_atoms": 0.69, "largest_shares": {"Ga193": 0.2, "In75": 0.12, "Ga93": 0.1, "As98": 0.06}}, {"eV": 0.54, "spin": "up", "filling": 0.0, "share_on_the_near_atoms": 0.68, "largest_shares": {"Ga193": 0.24, "In92": 0.2, "As102": 0.07, "As69": 0.05}}, {"eV": 0.62, "spin": "down", "filling": 0.0, "share_on_the_near_atoms": 0.68, "largest_shares": {"Ga193": 0.24, "In92": 0.2, "As102": 0.06, "As69": 0.05}}], "included_correction_for_periodic_images_eV": 0.03, "near_atoms_angstrom": {"Ga193": [0.05, 0.04, -0.09], "Ga78": [-1.06, -1.6, -1.51], "Ga93": [-1.01, 1.58, 1.6], "In75": [2.03, 1.44, -1.36], "In92": [2.15, -1.57, 1.62], "As81": [-2.41, 2.94, 0.02], "As66": [-2.43, -0.06, -2.94], "As98": [-2.41, 0.04, 2.96], "As82": [-2.46, -3.0, -0.01], "As69": [0.31, 2.83, -2.85], "As102": [0.28, -2.88, 2.87], "As70": [0.3, -3.04, -2.98], "As101": [0.34, 3.04, 3.03], "In73": [-3.98, 1.45, -1.46], "In90": [-3.97, -1.47, 1.48], "As68": [3.51, -0.04, -2.93], "As83": [3.54, 3.0, 0.05]}}, "change of HSE06's formation energy in a cell of twice the area, eV": 0.1}, {"charge": "0", "formation_energy_eV": {"HSE06": 2.21, "HISS": 2.43, "r²SCAN": 2.08}, "in_HSE06": {"net_spin_moment_mu_B": 0, "atoms": [{"atom": "Ga193", "bonds_angstrom": {"Ga78": 2.422, "Ga93": 2.423, "In75": 2.704, "In92": 2.874}, "bond_angles_degrees": [81.6, 108.4, 108.6, 110.6, 110.7, 127.4], "iao_charge": -0.17}], "new_bonds_angstrom": {"In75–Ga193": 2.7, "Ga78–Ga193": 2.42, "In92–Ga193": 2.87, "Ga93–Ga193": 2.42}, "largest_move_of_a_host_atom_angstrom": {"within 5 Å": 0.37, "beyond": 0.18}, "localised_orbitals": [{"eV": 0.74, "spin": "both", "filling": 0.0, "share_on_the_near_atoms": 0.66, "largest_shares": {"Ga193": 0.21, "In92": 0.15, "In75": 0.08, "As69": 0.07}}], "included_correction_for_periodic_images_eV": 0.0, "near_atoms_angstrom": {"Ga193": [0.0, 0.0, 0.0], "Ga78": [-1.06, -1.58, -1.5], "Ga93": [-1.08, 1.51, 1.56], "In75": [2.08, 1.22, -1.22], "In92": [2.14, -1.34, 1.37], "As66": [-2.45, -0.06, -2.93], "As81": [-2.45, 2.98, 0.06], "As82": [-2.47, -2.99, -0.02], "As69": [0.36, 2.73, -2.74], "As98": [-2.49, 0.06, 3.01], "As102": [0.32, -2.76, 2.77], "As70": [0.3, -3.04, -2.96], "As101": [0.28, 3.01, 2.99], "In73": [-3.97, 1.46, -1.43], "In90": [-3.98, -1.46, 1.49], "As83": [3.53, 2.98, 0.04], "As68": [3.56, -0.06, -2.95]}}, "change of HSE06's formation energy in a cell of twice the area, eV": 0.03}, {"charge": "−1", "formation_energy_eV": {"HSE06": 2.68, "HISS": 2.99, "r²SCAN": 2.31}, "in_HSE06": {"net_spin_moment_mu_B": 1, "atoms": [{"atom": "Ga193", "bonds_angstrom": {"Ga78": 2.414, "Ga93": 2.415, "In75": 2.594, "In92": 2.686}, "bond_angles_degrees": [94.5, 108.8, 108.8, 110.7, 110.9, 120.2], "iao_charge": -0.33}], "new_bonds_angstrom": {"In75–Ga193": 2.59, "Ga78–Ga193": 2.41, "In92–Ga193": 2.69, "Ga93–Ga193": 2.42}, "largest_move_of_a_host_atom_angstrom": {"within 5 Å": 0.2, "beyond": 0.07}, "hirshfeld_spins": {"Ga193": 0.23, "In92": 0.2, "As102": 0.08, "In75": 0.07}, "hyperfine_couplings_MHz": [{"atom": "In92", "isotope": "In-115", "isotropic": 1013.6, "principal_values": [916.1, 921.4, 1203.5]}, {"atom": "In75", "isotope": "In-115", "isotropic": 523.1, "principal_values": [488.2, 498.8, 582.3]}, {"atom": "As102", "isotope": "As-75", "isotropic": 118.8, "principal_values": [91.2, 93.8, 171.5]}, {"atom": "As69", "isotope": "As-75", "isotropic": 101.8, "principal_values": [76.1, 77.8, 151.5]}], "localised_orbitals": [{"eV": 0.1, "spin": "down", "filling": 1.0, "share_on_the_near_atoms": 0.65, "largest_shares": {"Ga193": 0.16, "Ga93": 0.09, "In75": 0.09, "As98": 0.06}}, {"eV": 0.25, "spin": "up", "filling": 1.0, "share_on_the_near_atoms": 0.69, "largest_shares": {"Ga193": 0.19, "In92": 0.14, "As69": 0.07, "As102": 0.07}}, {"eV": 1.01, "spin": "down", "filling": 0.0, "share_on_the_near_atoms": 0.73, "largest_shares": {"Ga193": 0.21, "In92": 0.18, "As102": 0.07, "In75": 0.07}}], "included_correction_for_periodic_images_eV": 0.02, "near_atoms_angstrom": {"Ga193": [0.19, 0.0, 0.01], "Ga78": [-1.01, -1.51, -1.44], "Ga93": [-1.02, 1.45, 1.51], "In75": [1.98, 1.33, -1.32], "In92": [1.99, -1.4, 1.43], "As66": [-2.42, -0.03, -2.93], "As81": [-2.42, 2.97, 0.05], "As82": [-2.43, -2.98, -0.01], "As98": [-2.45, 0.04, 3.0], "As69": [0.36, 2.86, -2.85], "As102": [0.32, -2.89, 2.9], "As70": [0.3, -3.01, -2.95], "As101": [0.29, 2.99, 2.99], "In73": [-3.96, 1.47, -1.43], "In90": [-3.97, -1.47, 1.49], "As83": [3.52, 2.97, 0.01], "As68": [3.55, -0.01, -2.94]}}, "change of HSE06's formation energy in a cell of twice the area, eV": 0.03}, {"charge": "−2", "formation_energy_eV": {"HSE06": 3.46, "HISS": 3.93, "r²SCAN": 2.9}, "in_HSE06": {"net_spin_moment_mu_B": 0, "atoms": [{"atom": "Ga193", "bonds_angstrom": {"Ga93": 2.396, "Ga78": 2.398, "In92": 2.531, "In75": 2.54}, "bond_angles_degrees": [103.1, 107.7, 108.0, 110.1, 111.0, 116.0], "iao_charge": -0.46}], "new_bonds_angstrom": {"In75–Ga193": 2.54, "Ga78–Ga193": 2.4, "In92–Ga193": 2.53, "Ga93–Ga193": 2.4}, "largest_move_of_a_host_atom_angstrom": {"within 5 Å": 0.12, "beyond": 0.05}, "localised_orbitals": [{"eV": 0.14, "spin": "both", "filling": 1.0, "share_on_the_near_atoms": 0.6, "largest_shares": {"Ga193": 0.14, "Ga78": 0.13, "As66": 0.05, "As82": 0.05}}, {"eV": 0.37, "spin": "both", "filling": 1.0, "share_on_the_near_atoms": 0.68, "largest_shares": {"Ga193": 0.17, "In75": 0.1, "Ga93": 0.1, "As98": 0.06}}, {"eV": 0.6, "spin": "both", "filling": 1.0, "share_on_the_near_atoms": 0.73, "largest_shares": {"Ga193": 0.2, "In92": 0.16, "As102": 0.07, "As69": 0.06}}], "included_correction_for_periodic_images_eV": 0.1, "near_atoms_angstrom": {"Ga193": [0.29, -0.03, 0.05], "Ga78": [-0.97, -1.44, -1.43], "Ga93": [-0.99, 1.45, 1.43], "In75": [1.85, 1.39, -1.36], "In92": [1.88, -1.42, 1.44], "As66": [-2.42, -0.01, -2.94], "As82": [-2.4, -2.96, 0.0], "As98": [-2.41, 0.03, 2.98], "As81": [-2.42, 3.0, 0.03], "As69": [0.34, 2.95, -2.92], "As70": [0.31, -2.99, -2.94], "As101": [0.3, 2.97, 2.98], "As102": [0.34, -2.98, 2.97], "In73": [-3.97, 1.48, -1.43], "In90": [-3.96, -1.48, 1.5], "As68": [3.52, 0.03, -2.91], "As83": [3.51, 2.95, -0.01]}}, "change of HSE06's formation energy in a cell of twice the area, eV": 0.02}], "charges_tried_and_not_held": {"r²SCAN": {"+4": "a hole lay in the stack's own filled states, wholly or in part", "+3": "a hole lay in the stack's own filled states, wholly or in part", "+2": "a hole lay in the stack's own filled states, wholly or in part"}}, "agreement_of_the_functionals": {"formation_energies_of_one_sign": "5 of 5"}, "run_times": ["r²SCAN relaxation in our DFT code, 2 runs (192 atoms): 98 to 446 s each on 16 vCPUs (AMD EPYC, Intel Xeon 6975P-C).", "search of the defect's forms with the learned potential PET-MAD, 2 runs (192 atoms): 57 to 103 s each on 16 vCPUs (Intel Xeon).", "r²SCAN single point with a search for lower states in our DFT code (192 atoms): 137 s on 32 vCPUs (AMD EPYC).", "r²SCAN rough single points on the proposed forms in our DFT code, 2 runs (192 atoms): 73 to 286 s each on 16 vCPUs (Intel Xeon 6975P-C).", "r²SCAN relaxation in our DFT code, 25 runs (192 atoms): 14 to 51 s each on one H100.", "relaxations with a learned potential, and not DFT, 8 runs (192 atoms): 2 to 10 s each on one shared H100.", "r²SCAN single point with a search for lower states in our DFT code, 4 runs (192 atoms): 18 to 24 s each on one H100.", "HSE06 relaxation in our DFT code (192 atoms): 211 s on 32 vCPUs (AMD EPYC).", "HSE06 single point with a search for lower states in our DFT code (192 atoms): 59 s on one H200.", "HSE06 relaxation in our DFT code, 11 runs (192 to 384 atoms): 22 to 157 s each on one H100.", "HSE06 single point with a search for lower states in our DFT code, 11 runs (192 atoms): 61 to 83 s each on one H100.", "HISS single point with a search for lower states in our DFT code, 6 runs (192 atoms): 76 to 143 s each on one H100.", "TASK single point with a search for lower states in our DFT code, 5 runs (192 atoms): 18 to 29 s each on one H100.", "TASK single point with a search for lower states in our DFT code (192 atoms): 144 s on 32 vCPUs (AMD EPYC)."]}